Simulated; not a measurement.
{"formula": "AgGe2TeSe2", "space_group": "Cmc2_1", "property": "relaxed structure and formation energy", "method": {"name": "r²SCAN+rVV10", "program": "dft"}, "notes": ["The values with spin–orbit coupling rest on a further run, with no atom moved. All the others leave it out.", "The hull is built from a list of measured and predicted phases of these elements, in the same method. Most of those were relaxed by a learned potential and then loosely by DFT, which in a few left the potential's cell as it was.", "In our tests the cohesive energies of 22 transition metals missed by 0.4 eV per atom on average, and a compound carries its elements' errors in proportion.", "The states at the Fermi level are averaged over about 0.1 eV.", "Our list of phases has no other structure of this formula, so none was compared."], "caution": "Some of these results are doubtful; see the notes after them.", "structure": {"cell": {"a": 11.894, "b": 6.696, "c": 7.923}, "sites": [["Ag", "4a", 0, 0.2738, 0], ["Ge", "8b", 0.1672, 0.2388, 0.4829], ["Te", "4a", 0, 0.098, 0.6855], ["Se", "8b", 0.1811, 0.4394, 0.1336]], "relaxed_in": "r²SCAN+rVV10", "before_relaxation": {"source": "a calculated one from the Alexandria database", "space_group": "Cmc2_1", "cell": {"a": 12.215, "b": 6.947, "c": 8.234}, "sites": [["Ag", "4a", 0, 0.2159, 0], ["Ge", "8b", 0.1693, 0.2998, 0.4799], ["Te", "4a", 0, 0.1469, 0.6595], ["Se", "8b", 0.1815, 0.384, 0.127]]}}, "values": {"formation_energy_eV_per_atom": -0.075, "energy_above_hull_meV_per_atom": 113, "cohesive_energy_eV_per_atom": 3.28, "band_gap_eV": 0.0, "states_at_fermi_level_per_eV_per_atom": 0.4, "unenhanced_sommerfeld_coefficient_mJ_per_K2_per_mol_of_atoms": 0.95, "density_g_per_cm3": 5.67, "volume_Å3_per_atom": 26.29, "magnetic_order": "none", "formation_energy_with_spin_orbit_eV_per_atom": -0.074, "band_gap_with_spin_orbit_eV": 0.0, "states_at_fermi_level_with_spin_orbit_per_eV_per_atom": 0.33, "dimensions_of_bonding": 3, "is_polar": true, "nearest_neighbours_Å": {"Ge–Se": 2.47, "Ag–Se": 2.64, "Ge–Te": 2.72}, "neighbours": {"Ag": "2 Se at 2.64 Å and 2 Te at 2.76 and 2.89 Å [AgSe₂Te₂, with angles of 95, 99, 109 and 123°]", "Ge": "3 Se (2 at 2.47 and 1 at 3.08 Å) and 1 Te at 2.72 Å [GeSe₂Te trigonal pyramid]", "Te": "2 Ge at 2.72 Å and 2 Ag at 2.76 and 2.89 Å", "Se": "3 Ge (2 at 2.47 and 1 at 3.08 Å) and 1 Ag at 2.64 Å"}, "shortest_distances_of_other_pairs_Å": {"Ag–Ge": 3.82, "Ge–Ge": 3.88}, "lowest_mixture_of_other_formulas": [{"formula": "GeSe", "space_group": "R-3m", "share_of_atoms": 0.333, "formation_energy_eV_per_atom": -0.242, "structure_is_from": "Alexandria"}, {"formula": "Ag2Te", "space_group": "P2_1/c", "share_of_atoms": 0.25, "formation_energy_eV_per_atom": -0.081, "structure_is_from": "the Materials Project"}, {"formula": "GeSe2", "space_group": "I-42d", "share_of_atoms": 0.25, "formation_energy_eV_per_atom": -0.301, "structure_is_from": "the Materials Project"}, {"formula": "GeTe", "space_group": "R-3m", "share_of_atoms": 0.167, "formation_energy_eV_per_atom": -0.069, "structure_is_from": "Alexandria"}], "energy_above_that_mixture_meV_per_atom": 113}, "notes_on_the_results": {"notes": ["DFT reaches this structure both by itself and after a learned potential has taken the relaxation's first steps. No distortion of lower symmetry was looked for, except any that an order of spins or orbitals brings, so the crystal may be unstable against one.", "The crystal's relaxation moved far from the starting structure.", "Through its 2 Te and 2 Se, Ag shares corners with 2 Ag (Ag–Te–Ag 146°) and 10 Ge. Through its 1 Te and 3 Se, Ge shares corners with 5 Ag and 7 Ge (Ge–Se/Te–Ge 94 to 144°).", "The formation energy is relative to fcc Ag, diamond Ge, trigonal Te and trigonal Se.", "The GeSe in the mixture lies 29 meV per atom below a measured form, which is in space group Pnma (COD 1528768).", "No lower state came from starting with parallel spins."], "on_the_method": {"known_error": "On compounds with a large volume per atom in our tests, it missed measured formation enthalpies by 0.06 eV per atom and volumes by 1.7% on average. Its competing phases and elements may have used any of our builds. Put on one zero, their energies agreed within 0.13 meV per atom in nine of ten, but about one magnetic run in fifty ended in another state."}}, "run_times": {"relaxation_and_ground_state": ["The learned potential PET-MAD, first guess at the structure, which DFT may not use (12 atoms): 12 s on 4 vCPUs (AMD EPYC).", "r²SCAN+rVV10 single point, 3 runs (12 atoms): from 21 s (135 k-points, light settings) to 30 s (36 k-points, spin-polarised) on 4 vCPUs (AMD EPYC), summing to 80 s.", "r²SCAN+rVV10 single point, 3 runs (12 atoms): from 12 s (135 k-points, spin-polarised, light settings) to 18 s (300 k-points) on 16 vCPUs (AMD EPYC), summing to 48 s.", "r²SCAN+rVV10 relaxation, 2 runs (12 atoms, 7 steps): 23 s (48 k-points) and 27 s (144 k-points) on 16 vCPUs (AMD EPYC).", "r²SCAN+rVV10 single point with band energies (12 atoms, 144 k-points, bands at 140 k-points): 27 s on 16 vCPUs (AMD EPYC).", "r²SCAN+rVV10 single point with density of states (12 atoms, 90 k-points, 720-point k-mesh for the density of states): 21 s on 16 vCPUs (AMD EPYC).", "r²SCAN+rVV10+SOC single point with density of states (12 atoms, 90 k-points, 720-point k-mesh for the density of states): 71 s on 16 vCPUs (AMD EPYC).", "Together these used 64 vCPU-minutes."]}}